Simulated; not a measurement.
{"material": "GaAs₀.₆₂₅P₀.₃₇₅/ZnS₀.₀₆₂₅Se₀.₉₃₇₅ on Ge(110)", "family": "junctions between semiconductors of different families", "design": {"substrate": "Ge", "face": "110", "first": "GaAs0.625P0.375", "second": "ZnS0.0625Se0.9375"}, "junction": "GaAs₀.₆₂₅P₀.₃₇₅/ZnS₀.₀₆₂₅Se₀.₉₃₇₅ on Ge(110)", "substrate": "Ge", "face": "110", "method": "VASP. Each layer is strained to the substrate's lattice and relaxed in r²SCAN+rVV10. Its band edges are HSE06's, plus the shift that spin–orbit coupling gives the valence edge in r²SCAN. A superlattice of the two, relaxed in r²SCAN, lines them up. An alloy's conduction edge is the centre of its lowest unfolded valley. Its valence edge comes from the centre of its cell's three top levels, split again by the standard three-band formula, with its parents' calculated splitting under this strain and the cell's own strength of spin–orbit coupling.", "check_against_measurements": {"summary": "Against 14 measured junctions between families, the barrier for holes missed by 0.38 eV on average and by up to 0.75. Ten have germanium or its tin alloy as one side, six of them from one laboratory, and all ten steps came out too large in size. Only two join a III–V to a II–VI, and both came out about 0.2 eV too small. The other two, with silicon and copper chloride, came out 0.6 eV too small, and silicon-rich layers were left out of these rules after that was seen. Ten were measured on (001), where the offset depends on the interface's make-up, and all were calculated on (110). Barriers for electrons missed by 0.34 on average, their changes were no better than predicting none, and the gaps weren't scored.", "properties": {"barrier for holes": {"bar": "missed, with values 0.38 eV off on average against a bar of 0.34, though its error in a change is 0.17 where predicting no change has 0.49", "least_change_taken_as_resolved": "0.65 eV"}}, "failed": {"barrier for electrons": "an error in a change of 0.34 eV, against a bar of 0.17 and 0.33 for predicting no change"}}, "limits": "The atoms are at rest and the interfaces abrupt. Each layer is taken as coherent and uniform, whether or not it could be grown so. This method's gaps are mostly too small, by up to about 0.3 eV in cubic III–V compounds, 0.5 in cubic II–VI ones and 0.9 in ZnO, so it can close a narrow gap that is really open. Real interfaces between families mix and dope each other, which is left out. Against the centre of the top levels in cells of 256 atoms, in r²SCAN without spin–orbit coupling, an alloy's valence edge was mostly within 0.04 eV, but up to 0.12 too low in alloys of very unlike anions, whose highest, partly localised level lay up to 0.18 above it. The small cell also mixes the valleys, so the conduction edge can lie 0.3 eV above the cell's lowest level, and is then uncertain by about 0.1.", "definition": "A barrier is the step in energy that a carrier meets in passing from the first layer into the second, as the mean of the superlattice's two interfaces. For electrons it is the second layer's conduction edge less the first's, and for holes the first layer's valence edge less the second's.", "barriers_eV": {"HSE06": {"electrons": -0.08, "holes": 0.916}, "HSE06 with spin–orbit coupling": {"electrons": -0.08, "holes": 0.856}}, "alignment_as_calculated": "of type II, with electrons in the second layer and holes in the first, whose edges lie 1.47 eV apart, though its smaller barrier is near enough to zero for the method's error to change the type", "first_layer": {"material": "GaAs0.625P0.375", "cell": "one special quasirandom structure of 32 atoms", "unstrained_a_by_Vegards_law_A": 5.57, "mean_strain_in_plane_percent": 1.44, "strain_along_growth_axis_percent": -0.76, "mean_tensile_stress_in_plane_GPa": 2.5, "mean_bond_lengths_A": {"Ga–As": 2.454, "Ga–P": 2.389}, "band_gap_eV": {"HSE06": 1.601, "HSE06 with spin–orbit coupling": 1.552}, "HSE06_valleys_above_conduction_edge_eV": {"Γ": [0.0], "L": [0.12, 0.12, 0.32, 0.32], "Δ": [0.37, 0.37, 0.39], "X": [0.4, 0.4, 0.39]}, "splitting_of_top_two_valence_bands_from_its_parents_under_this_strain_eV": 0.119, "small_cells_own_highest_level_above_the_valence_edge_eV": 0.023, "structure_before_relaxing": {"cell_A": [[7.99, 0.0, 0.0], [0.0, 11.3, 0.0], [0.0, 0.0, 7.81]], "symbols": ["Ga", "As", "Ga", "As", "Ga", "As", "Ga", "As", "Ga", "As", "Ga", "As", "Ga", "As", "Ga", "P", "Ga", "As", "Ga", "As", "Ga", "As", "Ga", "P", "Ga", "P", "Ga", "P", "Ga", "P", "Ga", "P"], "positions_A": [[0.0, 0.0, 0.976], [0.0, 1.412, 2.929], [1.998, 2.825, 2.929], [1.998, 4.238, 0.976], [0.0, 0.0, 4.881], [0.0, 1.412, 6.834], [1.998, 2.825, 6.834], [1.998, 4.238, 4.881], [0.0, 5.65, 0.976], [0.0, 7.062, 2.929], [1.998, 8.475, 2.929], [1.998, 9.888, 0.976], [0.0, 5.65, 4.881], [0.0, 7.062, 6.834], [1.998, 8.475, 6.834], [1.998, 9.888, 4.881], [3.995, 0.0, 0.976], [3.995, 1.412, 2.929], [5.993, 2.825, 2.929], [5.993, 4.238, 0.976], [3.995, 0.0, 4.881], [3.995, 1.412, 6.834], [5.993, 2.825, 6.834], [5.993, 4.238, 4.881], [3.995, 5.65, 0.976], [3.995, 7.062, 2.929], [5.993, 8.475, 2.929], [5.993, 9.888, 0.976], [3.995, 5.65, 4.881], [3.995, 7.062, 6.834], [5.993, 8.475, 6.834], [5.993, 9.888, 4.881]]}, "structure_after_relaxing": {"cell_A": [[7.99, 0.0, 0.0], [0.0, 11.3, 0.0], [0.0, 0.0, 7.817]], "symbols": ["Ga", "As", "Ga", "As", "Ga", "As", "Ga", "As", "Ga", "As", "Ga", "As", "Ga", "As", "Ga", "P", "Ga", "As", "Ga", "As", "Ga", "As", "Ga", "P", "Ga", "P", "Ga", "P", "Ga", "P", "Ga", "P"], "positions_A": [[-0.055, -0.057, 0.977], [-0.016, 1.395, 2.947], [2.003, 2.805, 2.933], [2.013, 4.27, 0.977], [-0.001, -0.103, 4.886], [-0.016, 1.395, 6.825], [2.003, 2.805, 6.838], [2.01, 4.27, 4.886], [-0.001, 5.667, 0.977], [-0.013, 7.097, 2.947], [2.047, 8.456, 2.981], [2.012, 9.873, 0.977], [-0.053, 5.62, 4.886], [-0.013, 7.097, 6.825], [2.047, 8.456, 6.79], [2.014, 9.868, 4.886], [4.048, -0.035, 0.977], [4.01, 1.398, 2.947], [5.986, 2.854, 2.983], [5.978, 4.27, 0.977], [3.997, -0.083, 4.886], [4.01, 1.398, 6.824], [5.986, 2.854, 6.788], [5.977, 4.27, 4.886], [3.998, 5.739, 0.977], [4.011, 7.093, 2.946], [5.946, 8.502, 2.934], [5.976, 9.869, 0.977], [4.046, 5.693, 4.886], [4.011, 7.093, 6.826], [5.946, 8.502, 6.837], [5.977, 9.87, 4.886]]}}, "second_layer": {"material": "ZnS0.0625Se0.9375", "cell": "one special quasirandom structure of 32 atoms", "unstrained_a_by_Vegards_law_A": 5.63, "mean_strain_in_plane_percent": 0.36, "strain_along_growth_axis_percent": -0.25, "mean_tensile_stress_in_plane_GPa": 0.5, "mean_bond_lengths_A": {"Zn–S": 2.358, "Zn–Se": 2.447}, "band_gap_eV": {"HSE06": 2.437, "HSE06 with spin–orbit coupling": 2.328}, "HSE06_valleys_above_conduction_edge_eV": {"Γ": [0.0], "L": [1.21, 1.21, 1.26, 1.26], "X": [1.38, 1.38, 1.39], "Δ": [1.51, 1.51, 1.51]}, "splitting_of_top_two_valence_bands_from_its_parents_under_this_strain_eV": 0.025, "small_cells_own_highest_level_above_the_valence_edge_eV": 0.001, "structure_before_relaxing": {"cell_A": [[7.99, 0.0, 0.0], [0.0, 11.3, 0.0], [0.0, 0.0, 7.945]], "symbols": ["Zn", "S", "Zn", "Se", "Zn", "Se", "Zn", "Se", "Zn", "Se", "Zn", "Se", "Zn", "Se", "Zn", "Se", "Zn", "Se", "Zn", "Se", "Zn", "Se", "Zn", "Se", "Zn", "Se", "Zn", "Se", "Zn", "Se", "Zn", "Se"], "positions_A": [[0.0, 0.0, 0.993], [0.0, 1.412, 2.979], [1.998, 2.825, 2.979], [1.998, 4.238, 0.993], [0.0, 0.0, 4.966], [0.0, 1.412, 6.952], [1.998, 2.825, 6.952], [1.998, 4.238, 4.966], [0.0, 5.65, 0.993], [0.0, 7.062, 2.979], [1.998, 8.475, 2.979], [1.998, 9.888, 0.993], [0.0, 5.65, 4.966], [0.0, 7.062, 6.952], [1.998, 8.475, 6.952], [1.998, 9.888, 4.966], [3.995, 0.0, 0.993], [3.995, 1.412, 2.979], [5.993, 2.825, 2.979], [5.993, 4.238, 0.993], [3.995, 0.0, 4.966], [3.995, 1.412, 6.952], [5.993, 2.825, 6.952], [5.993, 4.238, 4.966], [3.995, 5.65, 0.993], [3.995, 7.062, 2.979], [5.993, 8.475, 2.979], [5.993, 9.888, 0.993], [3.995, 5.65, 4.966], [3.995, 7.062, 6.952], [5.993, 8.475, 6.952], [5.993, 9.888, 4.966]]}, "structure_after_relaxing": {"cell_A": [[7.99, 0.0, 0.0], [0.0, 11.3, 0.0], [0.0, 0.0, 7.942]], "symbols": ["Zn", "S", "Zn", "Se", "Zn", "Se", "Zn", "Se", "Zn", "Se", "Zn", "Se", "Zn", "Se", "Zn", "Se", "Zn", "Se", "Zn", "Se", "Zn", "Se", "Zn", "Se", "Zn", "Se", "Zn", "Se", "Zn", "Se", "Zn", "Se"], "positions_A": [[-0.0, 0.052, 1.055], [-0.0, 1.414, 2.978], [1.934, 2.767, 2.978], [1.99, 4.222, 1.006], [0.0, 0.052, 4.901], [0.0, 1.409, 6.949], [1.992, 2.822, 6.949], [1.99, 4.222, 4.951], [-0.0, 5.643, 0.994], [0.0, 7.066, 2.978], [1.997, 8.476, 2.978], [1.984, 9.908, 1.0], [0.0, 5.643, 4.963], [0.0, 7.062, 6.949], [1.986, 8.485, 6.949], [1.984, 9.908, 4.956], [3.995, -0.002, 0.995], [3.995, 1.421, 2.978], [6.056, 2.767, 2.978], [6.001, 4.222, 1.006], [3.995, -0.002, 4.961], [3.995, 1.417, 6.949], [5.998, 2.822, 6.949], [6.001, 4.222, 4.951], [3.995, 5.634, 0.999], [3.995, 7.066, 2.978], [5.993, 8.476, 2.978], [6.006, 9.908, 1.0], [3.995, 5.634, 4.958], [3.995, 7.068, 6.949], [6.004, 8.485, 6.949], [6.006, 9.908, 4.956]]}}, "superlattice_before_relaxing": {"cell_A": [[7.99, 0.0, 0.0], [0.0, 11.3, 0.0], [0.0, 0.0, 31.519]], "symbols": ["Ga", "As", "Ga", "As", "Ga", "As", "Ga", "As", "Ga", "As", "Ga", "As", "Ga", "As", "Ga", "P", "Ga", "As", "Ga", "As", "Ga", "As", "Ga", "P", "Ga", "P", "Ga", "P", "Ga", "P", "Ga", "P", "Ga", "As", "Ga", "As", "Ga", "As", "Ga", "As", "Ga", "As", "Ga", "As", "Ga", "As", "Ga", "P", "Ga", "As", "Ga", "As", "Ga", "As", "Ga", "P", "Ga", "P", "Ga", "P", "Ga", "P", "Ga", "P", "Zn", "S", "Zn", "Se", "Zn", "Se", "Zn", "Se", "Zn", "Se", "Zn", "Se", "Zn", "Se", "Zn", "Se", "Zn", "Se", "Zn", "Se", "Zn", "Se", "Zn", "Se", "Zn", "Se", "Zn", "Se", "Zn", "Se", "Zn", "Se", "Zn", "S", "Zn", "Se", "Zn", "Se", "Zn", "Se", "Zn", "Se", "Zn", "Se", "Zn", "Se", "Zn", "Se", "Zn", "Se", "Zn", "Se", "Zn", "Se", "Zn", "Se", "Zn", "Se", "Zn", "Se", "Zn", "Se", "Zn", "Se"], "positions_A": [[7.935, 11.243, 0.977], [7.974, 1.395, 2.947], [2.003, 2.805, 2.933], [2.013, 4.27, 0.977], [7.989, 11.197, 4.886], [7.974, 1.395, 6.825], [2.003, 2.805, 6.838], [2.01, 4.27, 4.886], [7.99, 5.667, 0.977], [7.977, 7.097, 2.947], [2.047, 8.456, 2.981], [2.012, 9.873, 0.977], [7.937, 5.62, 4.886], [7.977, 7.097, 6.825], [2.047, 8.456, 6.79], [2.014, 9.868, 4.886], [4.048, 11.265, 0.977], [4.01, 1.398, 2.947], [5.986, 2.854, 2.983], [5.978, 4.27, 0.977], [3.997, 11.217, 4.886], [4.01, 1.398, 6.824], [5.986, 2.854, 6.788], [5.977, 4.27, 4.886], [3.998, 5.739, 0.977], [4.011, 7.093, 2.946], [5.946, 8.502, 2.934], [5.976, 9.869, 0.977], [4.046, 5.693, 4.886], [4.011, 7.093, 6.826], [5.946, 8.502, 6.837], [5.977, 9.87, 4.886], [7.935, 11.243, 8.794], [7.974, 1.395, 10.764], [2.003, 2.805, 10.751], [2.013, 4.27, 8.794], [7.989, 11.197, 12.703], [7.974, 1.395, 14.642], [2.003, 2.805, 14.655], [2.01, 4.27, 12.703], [7.99, 5.667, 8.794], [7.977, 7.097, 10.764], [2.047, 8.456, 10.799], [2.012, 9.873, 8.794], [7.937, 5.62, 12.703], [7.977, 7.097, 14.642], [2.047, 8.456, 14.608], [2.014, 9.868, 12.703], [4.048, 11.265, 8.794], [4.01, 1.398, 10.765], [5.986, 2.854, 10.8], [5.978, 4.27, 8.794], [3.997, 11.217, 12.703], [4.01, 1.398, 14.642], [5.986, 2.854, 14.606], [5.977, 4.27, 12.703], [3.998, 5.739, 8.794], [4.011, 7.093, 10.763], [5.946, 8.502, 10.751], [5.976, 9.869, 8.794], [4.046, 5.693, 12.703], [4.011, 7.093, 14.643], [5.946, 8.502, 14.655], [5.977, 9.87, 12.703], [7.99, 0.052, 16.69], [7.99, 1.414, 18.613], [1.934, 2.767, 18.613], [1.99, 4.222, 16.641], [0.0, 0.052, 20.536], [0.0, 1.409, 22.584], [1.992, 2.822, 22.584], [1.99, 4.222, 20.585], [7.99, 5.643, 16.629], [0.0, 7.066, 18.613], [1.997, 8.476, 18.613], [1.984, 9.908, 16.635], [0.0, 5.643, 20.597], [0.0, 7.062, 22.584], [1.986, 8.485, 22.584], [1.984, 9.908, 20.591], [3.995, 11.298, 16.63], [3.995, 1.421, 18.613], [6.056, 2.767, 18.613], [6.001, 4.222, 16.641], [3.995, 11.298, 20.596], [3.995, 1.417, 22.584], [5.998, 2.822, 22.584], [6.001, 4.222, 20.585], [3.995, 5.634, 16.633], [3.995, 7.066, 18.613], [5.993, 8.476, 18.613], [6.006, 9.908, 16.635], [3.995, 5.634, 20.592], [3.995, 7.068, 22.584], [6.004, 8.485, 22.584], [6.006, 9.908, 20.591], [7.99, 0.052, 24.632], [7.99, 1.414, 26.555], [1.934, 2.767, 26.555], [1.99, 4.222, 24.583], [0.0, 0.052, 28.478], [0.0, 1.409, 30.526], [1.992, 2.822, 30.526], [1.99, 4.222, 28.527], [7.99, 5.643, 24.571], [0.0, 7.066, 26.555], [1.997, 8.476, 26.555], [1.984, 9.908, 24.577], [0.0, 5.643, 28.539], [0.0, 7.062, 30.526], [1.986, 8.485, 30.526], [1.984, 9.908, 28.533], [3.995, 11.298, 24.572], [3.995, 1.421, 26.555], [6.056, 2.767, 26.555], [6.001, 4.222, 24.583], [3.995, 11.298, 28.538], [3.995, 1.417, 30.526], [5.998, 2.822, 30.526], [6.001, 4.222, 28.527], [3.995, 5.634, 24.576], [3.995, 7.066, 26.555], [5.993, 8.476, 26.555], [6.006, 9.908, 24.577], [3.995, 5.634, 28.535], [3.995, 7.068, 30.526], [6.004, 8.485, 30.526], [6.006, 9.908, 28.533]]}, "superlattice_after_relaxing": {"cell_A": [[7.99, 0.0, 0.0], [0.0, 11.3, 0.0], [0.0, 0.0, 31.519]], "symbols": ["Ga", "As", "Ga", "As", "Ga", "As", "Ga", "As", "Ga", "As", "Ga", "As", "Ga", "As", "Ga", "P", "Ga", "As", "Ga", "As", "Ga", "As", "Ga", "P", "Ga", "P", "Ga", "P", "Ga", "P", "Ga", "P", "Ga", "As", "Ga", "As", "Ga", "As", "Ga", "As", "Ga", "As", "Ga", "As", "Ga", "As", "Ga", "P", "Ga", "As", "Ga", "As", "Ga", "As", "Ga", "P", "Ga", "P", "Ga", "P", "Ga", "P", "Ga", "P", "Zn", "S", "Zn", "Se", "Zn", "Se", "Zn", "Se", "Zn", "Se", "Zn", "Se", "Zn", "Se", "Zn", "Se", "Zn", "Se", "Zn", "Se", "Zn", "Se", "Zn", "Se", "Zn", "Se", "Zn", "Se", "Zn", "Se", "Zn", "Se", "Zn", "S", "Zn", "Se", "Zn", "Se", "Zn", "Se", "Zn", "Se", "Zn", "Se", "Zn", "Se", "Zn", "Se", "Zn", "Se", "Zn", "Se", "Zn", "Se", "Zn", "Se", "Zn", "Se", "Zn", "Se", "Zn", "Se", "Zn", "Se"], "positions_A": [[7.944, 11.247, 1.033], [7.975, 1.466, 2.944], [2.001, 2.875, 2.932], [2.009, 4.293, 0.955], [7.99, 11.26, 4.884], [7.975, 1.457, 6.827], [2.003, 2.868, 6.844], [2.011, 4.331, 4.892], [7.99, 5.662, 1.033], [7.978, 7.169, 2.939], [2.046, 8.529, 2.99], [2.007, 9.906, 0.974], [7.938, 5.682, 4.881], [7.978, 7.158, 6.823], [2.046, 8.519, 6.804], [2.014, 9.93, 4.9], [4.04, 11.265, 1.022], [4.01, 1.469, 2.937], [5.989, 2.924, 2.997], [5.982, 4.291, 0.98], [3.996, 11.28, 4.879], [4.01, 1.461, 6.822], [5.987, 2.915, 6.803], [5.977, 4.332, 4.903], [3.996, 5.703, 1.095], [4.011, 7.164, 2.967], [5.947, 8.574, 2.947], [5.982, 9.916, 0.988], [4.046, 5.755, 4.901], [4.011, 7.156, 6.834], [5.947, 8.564, 6.845], [5.978, 9.933, 4.899], [7.936, 11.309, 8.802], [7.974, 1.453, 10.778], [2.005, 2.862, 10.763], [2.014, 4.328, 8.804], [7.99, 11.268, 12.733], [7.98, 1.439, 14.686], [2.002, 2.809, 14.593], [2.013, 4.344, 12.707], [7.991, 5.729, 8.796], [7.977, 7.16, 10.765], [2.046, 8.52, 10.806], [2.011, 9.938, 8.805], [7.941, 5.69, 12.711], [7.986, 7.11, 14.681], [2.039, 8.457, 14.553], [2.015, 9.938, 12.715], [4.048, 11.329, 8.796], [4.013, 1.455, 10.771], [5.987, 2.915, 10.812], [5.979, 4.33, 8.807], [3.998, 11.29, 12.726], [4.007, 1.437, 14.682], [5.99, 2.849, 14.547], [5.977, 4.342, 12.712], [3.998, 5.799, 8.796], [4.012, 7.159, 10.753], [5.948, 8.568, 10.748], [5.977, 9.935, 8.796], [4.044, 5.767, 12.69], [4.006, 7.121, 14.638], [5.958, 8.47, 14.554], [5.979, 9.939, 12.698], [7.986, 0.05, 16.659], [7.99, 1.355, 18.628], [1.935, 2.706, 18.614], [2.005, 4.197, 16.646], [-0.002, -0.01, 20.542], [-0.002, 1.348, 22.584], [1.992, 2.759, 22.576], [1.989, 4.163, 20.581], [7.993, 5.649, 16.59], [0.002, 7.001, 18.632], [2.002, 8.405, 18.603], [1.994, 9.856, 16.622], [-0.001, 5.581, 20.609], [-0.001, 7.005, 22.588], [1.988, 8.424, 22.569], [1.985, 9.847, 20.575], [4.0, 11.299, 16.609], [3.994, 1.361, 18.635], [6.054, 2.705, 18.596], [5.989, 4.2, 16.626], [3.995, 11.235, 20.607], [3.995, 1.354, 22.589], [5.996, 2.761, 22.57], [6.0, 4.161, 20.57], [3.997, 5.698, 16.502], [3.994, 6.993, 18.597], [5.989, 8.399, 18.608], [5.998, 9.853, 16.63], [3.995, 5.571, 20.583], [3.995, 7.004, 22.577], [6.0, 8.426, 22.575], [6.004, 9.846, 20.579], [7.988, -0.017, 24.625], [7.989, 1.352, 26.54], [1.93, 2.706, 26.538], [1.989, 4.163, 24.57], [-0.005, -0.017, 28.452], [-0.007, 1.36, 30.501], [1.999, 2.818, 30.571], [1.986, 4.15, 28.513], [7.988, 5.581, 24.569], [-0.001, 7.0, 26.554], [1.997, 8.41, 26.539], [1.985, 9.843, 24.563], [-0.006, 5.57, 28.531], [-0.016, 7.041, 30.497], [1.991, 8.479, 30.555], [1.981, 9.844, 28.509], [3.995, 11.233, 24.574], [3.993, 1.361, 26.55], [6.057, 2.704, 26.537], [5.999, 4.161, 24.568], [3.997, 11.22, 28.517], [4.003, 1.363, 30.503], [5.992, 2.829, 30.582], [6.002, 4.145, 28.513], [3.994, 5.574, 24.573], [3.994, 6.997, 26.562], [5.991, 8.409, 26.556], [6.003, 9.84, 24.575], [3.999, 5.551, 28.536], [4.008, 7.039, 30.516], [5.997, 8.534, 30.627], [6.007, 9.839, 28.533]]}, "run_times": ["r²SCAN+rVV10 relaxation of a strained layer in VASP, 2 runs (32 atoms): 1,302 to 1,342 s each on 16 vCPUs (AMD EPYC, Intel Xeon).", "r²SCAN and HSE06 levels of a strained layer in VASP, 2 runs (32 atoms): 1,378 to 1,620 s each on 16 vCPUs (AMD EPYC).", "r²SCAN levels of a strained layer, without and with spin–orbit coupling, in VASP, 2 runs (32 atoms): 630 to 847 s each on 16 vCPUs (AMD EPYC, Intel Xeon).", "r²SCAN relaxation of the superlattice in VASP (128 atoms): 2,821 s on 60 vCPUs (AMD EPYC)."]}